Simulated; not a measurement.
{"formula": "Na2Te", "space_group": "Fm-3m", "property": "relaxed structure and formation energy", "method": {"name": "r²SCAN+rVV10", "program": "dft", "known_error": "On compounds with a large volume per atom in our tests, it missed measured formation enthalpies by 0.06 eV per atom and volumes by 1.7% on average. Its competing phases and elements may have used any of our builds. Put on one zero, their energies agreed within 0.13 meV per atom in nine of ten, but about one magnetic run in fifty ended in another state."}, "notes": ["A learned potential took the relaxation's first steps, and DFT finished it. No distortion of lower symmetry was looked for, except any that an order of spins or orbitals brings, so the crystal may be unstable against one.", "The values with spin–orbit coupling rest on a further run, with no atom moved. All the others leave it out.", "The hull is built from a list of measured and predicted phases of these elements, in the same method. Most of those were relaxed by a learned potential and then loosely by DFT, which in a few left the potential's cell as it was.", "The formation energy is relative to bcc Na and trigonal Te.", "The gap in r²SCAN+rVV10 is typically 20 to 30% too narrow, by our tests.", "With spin–orbit coupling a gap in r²SCAN+rVV10 is usually too narrow, so it needn't be nearer the real one than the gap without."], "caution": "Some of these results are doubtful; see the notes after them.", "values": {"formation_energy_eV_per_atom": -1.104, "energy_above_hull_meV_per_atom": 0, "cohesive_energy_eV_per_atom": 2.69, "band_gap_eV": 2.64, "gap_is_direct": true, "least_direct_gap_eV": 2.64, "density_g_per_cm3": 3.04, "volume_Å3_per_atom": 31.62, "magnetic_order": "none", "formation_energy_with_spin_orbit_eV_per_atom": -1.098, "band_gap_with_spin_orbit_eV": 2.4, "least_direct_gap_with_spin_orbit_eV": 2.4, "dimensions_of_bonding": 3, "is_polar": false, "nearest_neighbours_Å": {"Na–Te": 3.13}, "neighbours": {"Na": "4 Te at 3.13 Å [NaTe₄ tetrahedron]", "Te": "8 Na at 3.13 Å [TeNa₈ cube]"}, "shortest_distances_of_other_pairs_Å": {"Na–Na": 3.62}, "lowest_mixture_of_other_formulas": [{"formula": "Na5Te3", "space_group": "I4/mcm", "share_of_atoms": 0.889, "formation_energy_eV_per_atom": -1.015, "structure_is_by_analogy": true}, {"formula": "Na", "share_of_atoms": 0.111}], "energy_above_that_mixture_meV_per_atom": -202}, "measured": ["Measured at an unlisted temperature: a = 7.331 Å (Klemm et al., Zeitschrift für anorganische und allgemeine Chemie 241, 281, 1939; COD 1538741). Cells that old were often given in kX units, and so may be 0.2% too short. The relaxed volume is 3.7% smaller.", "Measured: cohesive energy 2.52 eV per atom (heats of formation).", "Measured: density 2.93 g/cm³ (fluorite, X-ray).", "Measured: density 2.9 g/cm³.", "Measured: formation enthalpy -84 kcal/mol (298 K).", "Measured: formation enthalpy -353 kJ/mol (cubic, 298 K).", "Measured: formation enthalpy -349.4 kJ/mol (298 K).", "Measured: volume 32.42 Å³/atom (diffraction).", "Measured: volume 32.60 Å³/atom (diffraction)."], "structure": {"cell": {"a": 7.24}, "sites": [["Na", "8c", 0.25, 0.25, 0.25], ["Te", "4a", 0, 0, 0]], "relaxed_in": "r²SCAN+rVV10", "before_relaxation": {"source": "a measured one from the Crystallography Open Database", "space_group": "Fm-3m", "cell": {"a": 7.331}, "sites": [["Na", "8c", 0.25, 0.25, 0.25], ["Te", "4a", 0, 0, 0]]}}, "notes_on_the_results": {"notes": ["Through its 4 Te, Na shares edges with 6 Na, and corners with 16 Na (Na–Te–Na 109 to 180°).", "Learned potentials relaxed some other structures of this formula and put them higher, and DFT didn't calculate them, so one may still be lower. The nearest are in space groups Pnma and P6_3/mmc, and are estimated to lie about 20 and 55 meV per atom higher.", "The relaxed crystal is itself among the listed phases, one from the Materials Project, and the Materials Project or the COD lists a sample in its space group.", "No moments survive from a start with parallel spins.", "The band gap is direct, at Γ."]}, "run_times": {"relaxation_and_ground_state": ["The learned potential PET-MAD, first guess at the structure, which DFT may not use (3 atoms): 10 s on 4 vCPUs (AMD EPYC).", "r²SCAN+rVV10 single point, 3 runs (3 atoms): from 2 s (4×4×4 k-mesh) to 3 s (432 k-points) on 4 vCPUs (AMD EPYC), summing to 8 s.", "r²SCAN+rVV10 relaxation (3 atoms, 5×5×5 k-mesh, 4 steps): 5 s on 4 vCPUs (AMD EPYC).", "r²SCAN+rVV10 single point with band energies, 4 runs (3 atoms, 5×5×5 k-mesh): from 3 s (bands at 29 k-points) to 5 s (bands at 9 k-points) on 4 vCPUs, summing to 14 s.", "r²SCAN+rVV10+SOC single point with band energies (3 atoms, 4×4×4 k-mesh, bands at 7 k-points): 3 s on 4 vCPUs (AMD EPYC).", "r²SCAN+rVV10+SOC single point with band energies (3 atoms, 4×4×4 k-mesh, with a search for the band edges over many further k-points): 3 s on 16 vCPUs (AMD EPYC).", "Together these used 3.5 vCPU-minutes."]}}